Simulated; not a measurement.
{"step": "Si–Si + H₂ → Si–H + H–Si", "site": "a vacancy of O", "place": "5.3 Å into the amorphous SiO₂ from interface 1, amorphous HfO₂ under amorphous SiO₂", "stack": "amorphous HfO₂ on amorphous SiO₂ (model 2)", "series": ["the reactions of one O vacancy (at O97, a vacancy of O) in a stack of amorphous HfO₂ on amorphous SiO₂ (model 2), by the reagent", "the step Si–Si + H₂ → Si–H + H–Si, at the O vacancy of amorphous SiO₂ in a stack of amorphous HfO₂ on amorphous SiO₂ (model 2), by its depth at interface 1, amorphous HfO₂ under amorphous SiO₂"], "model": "The clean cell has 225 atoms and is 11.0 × 11.0 Å in the plane. It repeats 12 Å of amorphous HfO₂ and 13 Å of amorphous SiO₂, with no vacuum. The periodic stack has 12 Å of amorphous HfO₂ and 13 Å of amorphous SiO₂, with two abrupt interfaces and no hydrogen. Both glasses were melted and quenched together, with walls to keep their cations from mixing, on the learned potential NEP89, and then annealed on the learned potential PET-MAD, while a restraint kept the layers from polarising along the normal. This one was chosen from 12 that r²SCAN relaxed, by their energies, gaps, built-in fields and odd coordinations. r²SCAN aged it by keeping whichever of 630 local disturbances lowered it, and relaxed its atoms and its period at a fixed area. It is one model of many possible local structures.", "method": "Plane-wave PAW DFT in our DFT code, with waves that fade out about a cutoff of 510 eV and end at 561, the one k-point (¼, ¼, ¼) and 0.01 eV of Gaussian smearing. A model of springs sketched routes for this step, with its possible partners and the sides from which they meet. A learned potential followed those, and proposed 2 routes. The meta-GGA r²SCAN took a single point at each one's top, and relaxed the ends of the lowest 1, with all atoms free in a fixed lattice. It ran a climbing-image nudged elastic band of five inner images on 1 of them. The screened hybrid HSE06 then relaxed that route's ends and band again. The values in the double range-separated hybrid HISS are single points on HSE06's structures. The values in r²SCAN+rVV10 and the GGA RPBE are single points on r²SCAN's structures. The periodic images of each stage's fitted dipole are removed by this study's own model of layered dielectrics. Every functional's start, top and end were solved with a search for lower electronic states. This is one step at one site of one model, and another mechanism can be lower. The energies have no vibrations, tunnelling or temperature.", "known_errors": "Against 10 measured activation energies of H₂'s reaction with dangling bonds and of the H's loss, with zero-point terms, HSE06 was 0.35 eV off on average (16% of their size). That missed our marks, but beat predicting no change between like cases. The others' mean misses were: HISS 0.36 eV (17%), r²SCAN 0.39 eV (18%). At the Si and Ge of a channel, its barriers counted from H₂ in the gas were on average 0.33 eV too low (21%), and its energies to free an H atom 0.48 eV too high (18%). Some of the measured barriers count from H₂ dissolved in the oxide, which could move that first error by 0.1 eV (6%) either way. Those are all in Si, SiGe, SiC or SiO₂, and no other material's, passivant's or step's energy was checked. In 162 cases drawn at random, a wider search from another seed found a top over 0.1 eV lower in r²SCAN for 11, by up to 1.05 eV (65% of its barrier). In 124 cases, VASP's r²SCAN barrier on the same structures differed by 0.01 eV on average (0.9%). A site alone was relaxed once from the clean stack's structure, with no search for lower forms. ", "conventions": "The reaction energy is the end's less the start's. Each is this route's own local minimum, with the reactants or the products side by side, and their lowest form can lie well under it. Atoms keep their numbers in the clean stack, but for added ones and the site's own H, which follow those, and z runs across the layers. Each near atom is given in one periodic image, so a bond may cross the cell's edge. An IAO charge is an atom's charge in our DFT code's intrinsic atomic orbitals.", "bonds_in_HSE06": {"broken": ["Si123–Si147", "H226–H227"], "formed": ["Si123–H227", "Si147–H226"]}, "barrier_eV": {"HSE06": 1.84, "HISS": 1.98, "r²SCAN": 1.81, "r²SCAN+rVV10": 1.81, "RPBE": 1.79}, "reverse_barrier_eV": {"HSE06": 2.97, "HISS": 3.26, "r²SCAN": 2.97, "r²SCAN+rVV10": 2.96, "RPBE": 2.62}, "reaction_energy_eV": {"HSE06": -1.13, "HISS": -1.28, "r²SCAN": -1.17, "r²SCAN+rVV10": -1.16, "RPBE": -0.83}, "eV over the neutral site alone and H₂ in the gas": {"start": {"HSE06": 0.11, "HISS": 0.08, "r²SCAN": 0.05, "r²SCAN+rVV10": -0.05, "RPBE": 0.3}, "top": {"HSE06": 1.95, "HISS": 2.06, "r²SCAN": 1.85, "r²SCAN+rVV10": 1.75, "RPBE": 2.09}, "end": {"HSE06": -1.02, "HISS": -1.2, "r²SCAN": -1.12, "r²SCAN+rVV10": -1.21, "RPBE": -0.53}}, "agreement_of_the_functionals": {"spread_of_the_barrier": "0.19 eV, or 10% of HSE06's barrier", "all_give_the_reaction_energy_one_sign": true}, "paths": {"HSE06": {"distance_along_it_angstrom": [0.0, 0.99, 2.62, 3.66, 5.04, 6.25, 7.48], "uncorrected_energy_eV": [0.0, 0.02, 0.21, 0.49, 1.85, -0.91, -1.13], "lengths_angstrom": {"Si123–Si147": [2.39, 2.39, 2.4, 2.42, 2.66, 3.27, 3.5], "Si123–H227": [3.82, 3.75, 3.15, 2.58, 1.72, 1.46, 1.45], "Si147–H226": [4.41, 4.42, 3.43, 2.86, 2.09, 1.45, 1.46], "H226–H227": [0.74, 0.74, 0.74, 0.74, 0.96, 1.78, 1.97]}}, "r²SCAN": {"distance_along_it_angstrom": [0.0, 0.59, 2.11, 3.2, 4.31, 5.64, 6.98], "uncorrected_energy_eV": [0.0, 0.02, 0.22, 0.63, 1.81, -1.0, -1.17], "lengths_angstrom": {"Si123–Si147": [2.4, 2.4, 2.42, 2.44, 2.67, 3.34, 3.53], "Si123–H227": [3.79, 3.71, 3.02, 2.44, 1.73, 1.45, 1.45], "Si147–H226": [4.41, 4.25, 3.38, 2.74, 2.1, 1.45, 1.46], "H226–H227": [0.74, 0.74, 0.74, 0.74, 0.98, 1.8, 2.05]}}}, "hydrogen's_vibrations_in_r²SCAN": {"moving_atoms_with_all_others_held": ["H226", "H227"], "harmonic_modes_per_cm": {"start": [178, 219, 262, 326, 375, 4429], "top": ["1158i", 358, 1092, 1112, 1810, 1999], "end": [800, 840, 851, 976, 2318, 2351], "H₂ in the gas": [4437]}, "zero_point_energy_to_add_eV": {"barrier": {"H": 0.036, "D": 0.026}, "top_over_H₂_in_the_gas": {"H": 0.12, "D": 0.08}, "reverse_barrier": {"H": -0.109, "D": -0.077}, "reaction_energy": {"H": 0.145, "D": 0.103}}}, "rates": {"about": "Estimates as (kT/h) exp(−barrier/kT), with any zero-point term above, and with no entropy or tunnelling. They are for atoms that already lie as at that end, so the supply of a reactant isn't in them. A barrier under 0.15 eV has none, nor has a path with no top between its ends, or an end that is held or that lies over a dip. The isotope ratio is from the harmonic partition functions of the modes above. An error of 0.1 eV is a factor of 18 at 125 °C, and of 6 at 400 °C.", "forward at 125 °C": {"log10_per_second": {"HSE06": -10.8, "HISS": -12.6, "r²SCAN": -10.4, "r²SCAN+rVV10": -10.4, "RPBE": -10.2}, "spread_in_decades": 2.4, "rate_over_that_with_D_for_every_moving_H": 1.7}, "forward at 400 °C": {"log10_per_second": {"HSE06": -0.9, "HISS": -1.9, "r²SCAN": -0.7, "r²SCAN+rVV10": -0.7, "RPBE": -0.5}, "spread_in_decades": 1.4, "rate_over_that_with_D_for_every_moving_H": 1.8}, "reverse at 125 °C": {"log10_per_second": {"HSE06": -23.3, "HISS": -27.0, "r²SCAN": -23.3, "r²SCAN+rVV10": -23.2, "RPBE": -18.9}, "spread_in_decades": 8.1, "rate_over_that_with_D_for_every_moving_H": 2.5}, "reverse at 400 °C": {"log10_per_second": {"HSE06": -8.3, "HISS": -10.4, "r²SCAN": -8.3, "r²SCAN+rVV10": -8.2, "RPBE": -5.7}, "spread_in_decades": 4.7, "rate_over_that_with_D_for_every_moving_H": 1.9}}, "electrons_in_HSE06": {"gap of amorphous HfO₂, eV": 5.55, "start": {"iao_charges": {"H226": 0.01, "H227": -0.01, "Si123": 1.38, "Si147": 1.4}, "localised orbitals over the valence edge of amorphous HfO₂": [{"eV": 0.32, "spin": "both", "filling": 1.0, "largest_shares": {"Si123": 0.26, "Si147": 0.24, "O108": 0.12, "O45": 0.08}}]}, "top": {"iao_charges": {"H226": 0.08, "H227": -0.07, "Si123": 1.53, "Si147": 1.28}, "localised orbitals over the valence edge of amorphous HfO₂": [{"eV": 1.95, "spin": "both", "filling": 1.0, "largest_shares": {"Si147": 0.24, "H227": 0.19, "H226": 0.17, "Si123": 0.07}}]}, "end": {"iao_charges": {"H226": -0.18, "H227": -0.16, "Si123": 1.54, "Si147": 1.58}, "localised orbitals over the valence edge of amorphous HfO₂": [{"eV": -0.33, "spin": "both", "filling": 1.0, "largest_shares": {"H226": 0.19, "H227": 0.15, "O204": 0.07, "O45": 0.05}}]}}, "ends_in_HSE06": {"start": [{"atom": "H226", "bonds_angstrom": {"H227": 0.742}}, {"atom": "H227", "bonds_angstrom": {"H226": 0.742}}, {"atom": "Si123", "bonds_angstrom": {"O217": 1.613, "O88": 1.629, "O108": 1.649, "Si147": 2.388}, "bond_angles_degrees": [90.0, 100.4, 104.3, 104.7, 111.7, 143.8]}, {"atom": "Si147", "bonds_angstrom": {"O204": 1.6, "O73": 1.627, "O45": 1.645, "Si123": 2.388}, "bond_angles_degrees": [88.2, 105.7, 105.9, 108.7, 120.8, 122.4]}], "end": [{"atom": "H226", "bonds_angstrom": {"Si147": 1.456}}, {"atom": "H227", "bonds_angstrom": {"Si123": 1.453}}, {"atom": "Si123", "bonds_angstrom": {"H227": 1.453, "O217": 1.62, "O108": 1.626, "O88": 1.632}, "bond_angles_degrees": [107.1, 108.1, 109.4, 109.6, 110.9, 111.8]}, {"atom": "Si147", "bonds_angstrom": {"H226": 1.456, "O204": 1.587, "O45": 1.619, "O73": 1.62}, "bond_angles_degrees": [105.7, 107.9, 110.0, 110.1, 111.1, 111.9]}]}, "near_atoms_in_HSE06_angstrom": {"start": {"H227": [-0.74, 1.73, -1.09], "H226": [-0.35, 1.29, -1.54], "Si123": [0.27, -1.78, 0.06], "O217": [-1.16, -1.06, -0.17], "O47": [-2.17, 0.91, 1.12], "O108": [0.6, -2.52, -1.38], "Si127": [-2.55, -0.3, 0.09], "O171": [2.24, 1.79, 0.05], "O88": [-0.02, -2.86, 1.25], "Si147": [2.6, -1.37, 0.39], "O202": [-0.56, 0.17, 3.16], "O109": [1.96, 0.81, -2.37], "Si128": [-2.01, 0.74, 2.74], "Si141": [3.0, 1.06, -1.18], "O214": [-3.18, 0.11, -1.33], "O73": [3.45, -0.36, -0.55], "Si148": [2.05, -3.23, -1.54], "O45": [2.89, -2.88, -0.2], "O204": [3.22, -1.35, 1.87], "O77": [1.05, 3.81, -1.05], "Si133": [-0.42, -4.4, 1.37], "O189": [-2.74, 3.14, -2.04], "O51": [1.9, 0.41, 4.2], "O71": [2.89, -2.63, -2.77], "O110": [-1.28, 2.3, -4.16], "O89": [-0.2, -5.13, -0.06], "Si150": [-2.74, 2.56, -3.56], "Si153": [4.07, -2.18, 2.95], "O111": [3.36, -1.79, 4.34], "O174": [-5.44, 0.64, 2.1]}, "top, those over 0.1 Å from the start": {"H227": [0.0, 0.0, 0.0], "H226": [0.85, -0.34, 0.29], "Si123": [0.07, -1.71, 0.0], "O217": [-1.54, -1.58, -0.28], "O47": [-2.11, 0.62, 1.02], "O108": [0.67, -2.3, -1.4], "Si127": [-2.73, -0.55, 0.06], "O88": [0.05, -2.75, 1.26], "Si128": [-1.99, 0.65, 2.65], "O214": [-3.31, 0.03, -1.32], "O73": [3.55, -0.31, -0.5], "Si148": [2.08, -3.12, -1.54], "O204": [3.38, -1.38, 1.88], "Si133": [-0.39, -4.31, 1.37], "O89": [-0.2, -5.0, -0.08]}, "end, those over 0.1 Å from the start": {"H227": [0.1, -0.43, 0.14], "H226": [1.85, -0.63, 1.02], "Si123": [-0.31, -1.79, -0.16], "O217": [-1.91, -1.78, -0.46], "O47": [-2.14, 0.45, 0.98], "O108": [0.51, -2.35, -1.45], "Si127": [-2.93, -0.65, 0.06], "O171": [2.29, 1.82, -0.04], "O88": [-0.07, -2.79, 1.11], "Si147": [3.08, -1.23, 0.51], "O202": [-0.47, 0.16, 3.08], "O109": [2.13, 0.71, -2.38], "Si128": [-1.95, 0.57, 2.6], "Si141": [3.16, 1.1, -1.21], "O214": [-3.56, 0.03, -1.25], "O73": [3.79, -0.22, -0.54], "Si148": [1.98, -3.03, -1.52], "O45": [2.81, -2.66, -0.2], "O204": [4.02, -1.53, 1.75], "O77": [1.1, 3.89, -1.1], "O51": [1.9, 0.5, 4.26], "O71": [2.83, -2.51, -2.78], "Si153": [4.27, -2.26, 3.14], "O111": [3.24, -1.72, 4.26], "O174": [-5.35, 0.55, 2.33]}}, "run_times": ["r²SCAN relaxation in our DFT code (225 atoms): 92 s on 16 vCPUs (AMD EPYC).", "r²SCAN single point with a search for lower states in our DFT code, 5 runs (224 to 226 atoms): 206 to 518 s each on 16 vCPUs (AMD EPYC, AMD EPYC 9755, Intel Xeon).", "sketches of the reaction's routes from a model of springs: 4 s on 2 vCPUs (AMD EPYC).", "searches for saddles and their ends with a learned potential, and not DFT (226 atoms): 45 s on one shared H100.", "r²SCAN single point in our DFT code, 2 runs (226 atoms): 68 to 175 s each on 16 vCPUs (AMD EPYC, Intel Xeon).", "r²SCAN relaxation of a reaction's end in our DFT code, 3 runs (224 to 226 atoms): 164 to 262 s each on 16 vCPUs (AMD EPYC 9755, Intel Xeon).", "r²SCAN elastic band in our DFT code (226 atoms): 1,526 s on 16 vCPUs (Intel Xeon).", "HSE06 relaxation in our DFT code (225 atoms): 489 s on 16 vCPUs (AMD EPYC).", "HSE06 single point with a search for lower states in our DFT code (225 atoms): 54 s on one H200.", "HSE06 relaxation of a reaction's end in our DFT code, 3 runs (224 to 226 atoms): 437 to 525 s each on 16 vCPUs (AMD EPYC).", "HSE06 elastic band in our DFT code (226 atoms): 4,221 s on 32 vCPUs (AMD EPYC).", "HSE06 single point with a search for lower states in our DFT code, 4 runs (224 to 226 atoms): 1,104 to 3,456 s each on 32 vCPUs (AMD EPYC, Intel Xeon).", "HISS single point with a search for lower states in our DFT code, 4 runs (224 to 226 atoms): 1,024 to 1,516 s each on 32 vCPUs (AMD EPYC, Intel Xeon).", "HISS single point with a search for lower states in our DFT code (225 atoms): 68 s on one H200.", "RPBE single point with a search for lower states in our DFT code, 5 runs (224 to 226 atoms): 126 to 439 s each on 16 vCPUs (AMD EPYC, AMD EPYC 9755, Intel Xeon).", "r²SCAN+rVV10 single point with a search for lower states in our DFT code, 5 runs (224 to 226 atoms): 145 to 249 s each on 16 vCPUs (AMD EPYC, AMD EPYC 9755, Intel Xeon).", "r²SCAN displacements of hydrogen in our DFT code, 3 runs (226 atoms): 462 to 541 s each on 16 vCPUs (AMD EPYC, Intel Xeon)."]}